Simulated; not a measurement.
{"formula": "Ag3Ga5", "space_group": "Pmm2", "property": "electric field gradients and quadrupole couplings", "method": {"name": "r²SCAN", "program": "dft", "known_error": "In our tests on 74 crystals, 83 quadrupole couplings of various elements lay typically 10% from the measured ones, and within 25% four times in five, though small ones can be far off."}, "caution": "Some of these results are doubtful; see the notes after them.", "values": {"sites": null}, "structure": {"cell": {"a": 2.912, "b": 5.754, "c": 8.262}, "sites": [["Ag", "1a", 0, 0, 0], ["Ag", "2h", 0.5, 0.2482, 0.2558], ["Ga", "1a", 0, 0, 0.5064], ["Ga", "1b", 0, 0.5, 0.0161], ["Ga", "1b", 0, 0.5, 0.5018], ["Ga", "2h", 0.5, 0.255, 0.7589]], "relaxed_in": "r²SCAN", "starting_structure": "a calculated one from the Alexandria database"}, "ground_state": {"method": "r²SCAN", "program": "dft", "energy_above_hull_meV_per_atom": 97, "magnetic_order": "none"}, "notes_on_the_results": {"notes": ["The gradients are for atoms at rest. Vzz is the tensor's principal value of largest size, in 10²¹ V/m², and η its asymmetry. C_Q is the size of eQVzz/h, for ⁶⁹Ga, which has spin 3/2 and Q = +171 mb (Stone, IAEA, INDC(NDS)-0833, 2021). A site's number counts its element's sites in the structure's order. None is given as a value, since a gradient at Ga didn't settle.", "The gradient at Ga1 didn't settle, since its Vzz of about +0.44 changes by 0.16 on a coarser mesh of k-points.", "At Ga2, Vzz = +0.56 along a (towards a neighbouring Ga) and η = 0.35, so ⁶⁹Ga has C_Q = 2.30 MHz and its NQR line at 1.17 MHz.", "At Ga3, Vzz = −0.44 along c and η = 0.52, so ⁶⁹Ga has C_Q = 1.81 MHz and its NQR line at 0.944 MHz. A coarser mesh of k-points changes it by 16%.", "At Ga4, Vzz = −0.78 at 35° to its shortest bond (to Ga) and η = 0.33, so ⁶⁹Ga has C_Q = 3.22 MHz and its NQR line at 1.64 MHz. A coarser mesh of k-points changes it by 11%.", "By Löwdin's projections, Ga2's p orbital along the axis of Vzz holds 0.68 electrons, and the two across it 0.77 each on average; Ga3's p orbital along the axis of Vzz holds 0.73 electrons, and the two across it 0.65 each on average; Ga4's p orbital along the axis of Vzz holds 0.68 electrons, and the two across it 0.61 each on average. These counts move charge from anions to cations, so they compare only between sites with like neighbours, and to about 0.03 electron. In our tests an imbalance of under 0.2 electron followed the gradient poorly.", "Vzz at other sites: Ag1 +1.16, Ag2 −0.96.", "At another element's site that isn't called unsure, a coarser mesh of k-points may change the gradient by up to a quarter, or by 0.04 × 10²¹ V/m² where it is small."]}, "run_times": {"this_property": ["r²SCAN single point with electric field gradients, 2 runs (8 atoms): 22 s (1,404 k-points) and 31 s (2,800 k-points) on 16 vCPUs (AMD EPYC).", "r²SCAN single point (8 atoms, 672 k-points): 48 s on 4 vCPUs (AMD EPYC).", "Together these used 17 vCPU-minutes."]}}